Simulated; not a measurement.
{"formula": "Sr3Lu4O9", "space_group": "R32", "property": "infrared spectrum", "method": {"name": "r²SCAN, from the harmonic vibrations at Γ and the Born charges", "program": "dft", "known_error": "In our tests of r²SCAN on 200 measured infrared and Raman lines of 41 crystals, half of the frequencies were within 1.6% and nine in ten within 7%, soft ones worst, but no intensity was compared with a measurement."}, "notes": ["By symmetry, the optical modes are 7A1, seen in Raman spectra alone; 8A2, seen in infrared spectra alone; and 15E, seen in both Raman and infrared spectra.", "Only a few kinds of bond are examined in naming a mode's motion, so it may also stretch others.", "The lines are at their harmonic, transverse frequencies, and a negative one is imaginary. Stability away from Γ wasn't calculated. Intensities are areas, averaged over directions and for a mole of the formula as it's written. A relative one has the largest as 100, and is null where symmetry forbids the line. Brackets give the direction of the field that is absorbed. Only the main shares of the kinetic energy are given.", "The remaining notes are on the crystal's structure and ground state.", "The gap in r²SCAN is typically 20 to 30% too narrow, by our tests."], "caution": "Some of these results are doubtful; see the notes after them.", "structure": {"cell": {"a": 5.865, "c": 24.673}, "sites": [["Sr", "3a", 0, 0, 0], ["Sr", "6c", 0, 0, 0.4133], ["Lu", "6c", 0, 0, 0.1558], ["Lu", "6c", 0, 0, 0.2816], ["O", "9d", 0.5832, 0, 0], ["O", "18f", 0.0135, 0.4187, 0.4435]], "relaxed_in": "r²SCAN", "starting_structure": "a calculated one from the Open Quantum Materials Database"}, "values": {"infrared_active_lines": 23, "strongest_line_cm-1": null, "as_calculated_for_the_unstable_structure": {"strongest_line_cm-1": 319, "its_intensity_km_per_mol": 3036, "total_intensity_km_per_mol": 11658, "highest_polar_longitudinal_frequency_cm-1": 680, "lines": [{"frequency_cm-1": -47, "symmetry": "A2 (∥ c)", "relative_intensity": 9, "raman_active": false, "kinetic_energy": "Sr 86%"}, {"frequency_cm-1": 85, "symmetry": "E (⊥ c)", "relative_intensity": 4, "raman_active": true, "kinetic_energy": "Lu 45%, Sr 29%, O 27%"}, {"frequency_cm-1": 96, "symmetry": "E (⊥ c)", "relative_intensity": 0, "raman_active": true, "kinetic_energy": "Lu 51%, Sr 41%"}, {"frequency_cm-1": 113, "symmetry": "A1", "relative_intensity": null, "raman_active": true, "kinetic_energy": "Lu 71%, Sr 28%"}, {"frequency_cm-1": 138, "symmetry": "A1", "relative_intensity": null, "raman_active": true, "kinetic_energy": "Lu 61%, Sr 38%"}, {"frequency_cm-1": 139, "symmetry": "A2 (∥ c)", "relative_intensity": 1, "raman_active": false, "kinetic_energy": "Sr 79%"}, {"frequency_cm-1": 143, "symmetry": "E (⊥ c)", "relative_intensity": 0, "raman_active": true, "kinetic_energy": "Lu 46%, Sr 30%, O 23%"}, {"frequency_cm-1": 150, "symmetry": "E (⊥ c)", "relative_intensity": 9, "raman_active": true, "kinetic_energy": "Sr 65%, Lu 31%"}, {"frequency_cm-1": 164, "symmetry": "E (⊥ c)", "relative_intensity": 0, "raman_active": true, "kinetic_energy": "Sr 50%, Lu 42%"}, {"frequency_cm-1": 184, "symmetry": "E (⊥ c)", "relative_intensity": 4, "raman_active": true, "kinetic_energy": "Lu 70%, Sr 20%"}, {"frequency_cm-1": 186, "symmetry": "A2 (∥ c)", "relative_intensity": 2, "raman_active": false, "kinetic_energy": "Lu 90%"}, {"frequency_cm-1": 198, "symmetry": "E (⊥ c)", "relative_intensity": 0, "raman_active": true, "kinetic_energy": "O 45%, Sr 37%, Lu 18%"}, {"frequency_cm-1": 202, "symmetry": "A1", "relative_intensity": null, "raman_active": true, "kinetic_energy": "Lu 63%, Sr 32%"}, {"frequency_cm-1": 219, "symmetry": "A2 (∥ c)", "relative_intensity": 4, "raman_active": false, "kinetic_energy": "O 85%"}, {"frequency_cm-1": 226, "symmetry": "E (⊥ c)", "relative_intensity": 25, "raman_active": true, "kinetic_energy": "O 90%"}, {"frequency_cm-1": 245, "symmetry": "A2 (∥ c)", "relative_intensity": 91, "raman_active": false, "kinetic_energy": "O 83%", "motion": "stretches Lu–O"}, {"frequency_cm-1": 247, "symmetry": "E (⊥ c)", "relative_intensity": 23, "raman_active": true, "kinetic_energy": "O 87%"}, {"frequency_cm-1": 265, "symmetry": "A1", "relative_intensity": null, "raman_active": true, "kinetic_energy": "O 99%"}, {"frequency_cm-1": 314, "symmetry": "A1", "relative_intensity": null, "raman_active": true, "kinetic_energy": "O 98%"}, {"frequency_cm-1": 319, "symmetry": "E (⊥ c)", "relative_intensity": 100, "raman_active": true, "kinetic_energy": "O 91%"}, {"frequency_cm-1": 352, "symmetry": "E (⊥ c)", "relative_intensity": 0, "raman_active": true, "kinetic_energy": "O 100%"}, {"frequency_cm-1": 373, "symmetry": "E (⊥ c)", "relative_intensity": 0, "raman_active": true, "kinetic_energy": "O 99%"}, {"frequency_cm-1": 401, "symmetry": "A1", "relative_intensity": null, "raman_active": true, "kinetic_energy": "O 98%", "motion": "stretches Lu–O"}, {"frequency_cm-1": 418, "symmetry": "A2 (∥ c)", "relative_intensity": 2, "raman_active": false, "kinetic_energy": "O 95%"}, {"frequency_cm-1": 465, "symmetry": "E (⊥ c)", "relative_intensity": 73, "raman_active": true, "kinetic_energy": "O 98%", "motion": "stretches Lu–O"}, {"frequency_cm-1": 511, "symmetry": "E (⊥ c)", "relative_intensity": 4, "raman_active": true, "kinetic_energy": "O 99%", "motion": "stretches Lu–O"}, {"frequency_cm-1": 517, "symmetry": "E (⊥ c)", "relative_intensity": 3, "raman_active": true, "kinetic_energy": "O 99%", "motion": "stretches Lu–O"}, {"frequency_cm-1": 556, "symmetry": "A2 (∥ c)", "relative_intensity": 27, "raman_active": false, "kinetic_energy": "O 99%", "motion": "stretches Lu–O"}, {"frequency_cm-1": 630, "symmetry": "A1", "relative_intensity": null, "raman_active": true, "kinetic_energy": "O 98%", "motion": "stretches Lu–O"}, {"frequency_cm-1": 680, "symmetry": "A2 (∥ c)", "relative_intensity": 0, "raman_active": false, "kinetic_energy": "O 99%", "motion": "stretches Lu–O"}]}}, "ground_state": {"method": "r²SCAN", "program": "dft", "energy_above_hull_meV_per_atom": 68, "magnetic_order": "none"}, "notes_on_the_results": {"notes": ["The second strongest line, at 245 cm⁻¹, is 91% as strong as the strongest, so a small error could make them change places. No line or strength counts as a value, since the structure is unstable.", "The Born charges, as means over directions and each element's atoms, are 2.50 for Sr, 3.53 for Lu and −2.40 for O. A line's dipole needn't follow from the mean Born charges, since their principal values run from −3.39 to −1.65 for O.", "An imaginary frequency means that in r²SCAN the crystal would distort along that vibration. Moving the atoms along the vibration at 47i cm⁻¹ would lower the space group to R3.", "The remaining notes are on the crystal's structure and ground state.", "Another structure of this formula, one built by analogy with a form of Ba₃Lu₄O₉, in space group R3, lies 15 meV per atom below the crystal."]}, "run_times": {"this_property": ["r²SCAN DFPT Γ-point phonons, permittivity and Born charges with their ground state (16 atoms, 49 k-points, further k-points of its own for the field's response): 2.4 min on 4 vCPUs (Intel Xeon 6975P-C)."]}}